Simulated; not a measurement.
{"formula": "ZnCoF6", "space_group": "R-3", "property": "lattice thermal conductivity", "of": {"temperature_K": 600}, "method": {"name": "the phonons' Boltzmann equation with three-phonon, four-phonon and isotope scattering but none by spins, and wave-like tunnelling between branches, on forces from r²SCAN+U", "program": "The DFT code, phono3py 4.13 and FourPhonon 1.3, with our own scripts for the force constants", "known_error": "In our test of r²SCAN near 300 K on 7 crystals with such strongly damped phonons, it was typically a factor of 1.4 from the measured value, and mostly too low. None of those was a metal or a magnet, or held hydrogen."}, "notes": ["Those differ slightly, which adds to the error of any difference between the runs, and can by itself fail a check.", "The crystal is taken as perfectly ordered, and any mixing of its elements on one kind of site, as in a solid solution, would usually lower the conductivity, and greatly if their masses differ widely.", "The conductivity is a mean over directions, for the perfect lattice as it is at 0 K, whether or not that survives to this temperature.", "The force constants were fitted to the forces in 84 randomly displaced supercells, with Born charges found by perturbation theory with PBEsol+U, on the crystal as relaxed in that, with a U of 3.32 eV on Co.", "The forces are those of the antiferromagnetic state that was calculated, at 0 K. Heat that the spins carry is left out, and so is their scattering of phonons. That scattering would lower the lattice's part, above all where the spins are disordered. In our test at 300 K, MnF₂, MnO and MnTe, and NiO and Fe₂O₃ with a U, came out at 0.7 to 1.4 times their measured conductivities, but Cr₂O₃ at 3.4 times.", "The strongest bonds set the cubic forces' share, which says little of a loosely held atom.", "The carriers' medians are weighted by the heat that each mode carries, and that of the free path needn't be the product of the other two. These medians follow whichever modes still carry the heat, so more scattering can raise them.", "Branches are counted from the lowest at each wavevector.", "The phonons' mesh has 1,089 wavevectors, and a listed mode's share of the heat is that of all its equivalent wavevectors together. The modes nearest Γ also stand for the longer waves that the mesh misses, so their shares, and those of the lowest frequencies, depend on the mesh. The four-phonon rates are sampled at random, so the lifetime and share of a mode that is scattered mostly that way can be far off.", "Tunnelling between branches is in the conductivity, and is left out of the shares of the heat and of the medians.", "The heat capacity and the diffusivity too are the vibrations' alone.", "Wavevectors q are in the reciprocal axes of the conventional cell.", "The remaining notes are on the crystal's structure and ground state.", "In our tests on five chlorides and bromides, the gap in r²SCAN with a U was up to 1.5 eV too narrow. We have tested no fluoride, whose gap may be several eV too narrow.", "r²SCAN+U can choose the wrong magnetic order, or give one to a crystal that really has none."], "caution": "Some of these results are doubtful; see the notes after them.", "values": {"conductivity_W_per_m_K": 2.8, "conductivity_by_axis_W_per_m_K": {"a": 2.5, "b": 2.5, "c": 3.3}, "isotopically_pure_conductivity_W_per_m_K": 2.8, "conductivity_in_100_nm_grains_W_per_m_K": 2.4, "conductivity_by_axis_within_one_100_nm_grain_W_per_m_K": {"a": 2.2, "b": 2.2, "c": 2.9}, "frequency_below_which_heat_is_carried_in_100_nm_grains_cm-1": {"50%": 68, "90%": 167}, "percent_of_heat_by_the_lowest_three_branches_in_100_nm_grains": 85, "lattice_thermal_diffusivity_mm2_per_s": 0.81, "isochoric_heat_capacity_MJ_per_m3_K": 3.47, "heat_carriers": {"median_free_path_nm": 8.7, "median_speed_km_per_s": 3.2, "median_lifetime_ps": 2.9, "percent_of_heat_capacity_that_carries_half_the_heat": 1.3}, "frequency_below_which_heat_is_carried_cm-1": {"50%": 61, "90%": 150}, "percent_of_heat_by_frequency_cm-1": {"0 to 50": 41, "50 to 100": 42, "100 to 150": 6, "150 to 200": 3, "200 to 250": 2, "250 to 300": 1, "over 300": 5}, "percent_of_heat_by_branch": {"1": 39, "2": 33, "3": 16, "4": 1, "5": 1, "6": 2, "7 to 24": 8}, "modes_that_carry_the_most_heat": [{"branch": 1, "at": "q = (1/11, 0, 0)", "equivalent_wavevectors": 6, "frequency_cm-1": 19, "speed_km_per_s": 3.8, "lifetime_ps": 27, "percent_of_heat": 6.6}, {"branch": 2, "at": "q = (1/11, 0, 0)", "equivalent_wavevectors": 6, "frequency_cm-1": 23, "speed_km_per_s": 4.7, "lifetime_ps": 14, "percent_of_heat": 5.5}, {"branch": 3, "at": "q = (1/11, 0, 0)", "equivalent_wavevectors": 6, "frequency_cm-1": 32, "speed_km_per_s": 5.2, "lifetime_ps": 6.8, "percent_of_heat": 3.2}, {"branch": 2, "at": "q = (0, 1/11, 1/3)", "equivalent_wavevectors": 6, "frequency_cm-1": 30, "speed_km_per_s": 3.7, "lifetime_ps": 11, "percent_of_heat": 2.7}, {"branch": 1, "at": "q = (0, 1/11, 1/3)", "equivalent_wavevectors": 6, "frequency_cm-1": 25, "speed_km_per_s": 2.7, "lifetime_ps": 16, "percent_of_heat": 2.1}, {"branch": 3, "at": "q = (0, 0, 1/3)", "equivalent_wavevectors": 2, "frequency_cm-1": 42, "speed_km_per_s": 4.8, "lifetime_ps": 8.9, "percent_of_heat": 1.7}, {"branch": 1, "at": "q = (1/11, 0, 1/3)", "equivalent_wavevectors": 6, "frequency_cm-1": 24, "speed_km_per_s": 2.1, "lifetime_ps": 20, "percent_of_heat": 1.7}, {"branch": 2, "at": "q = (1/11, 1/11, 1/3)", "equivalent_wavevectors": 6, "frequency_cm-1": 37, "speed_km_per_s": 3.6, "lifetime_ps": 8.2, "percent_of_heat": 1.5}], "heat_capacity_weighted_anharmonic_linewidth_percent_of_frequency": 6.9, "cubic_forces_at_classical_thermal_displacements_percent_of_harmonic": 25, "four_phonon_percent_of_heat_carrying_phonons_scattering": 18, "tunnelling_percent_of_conductivity": 17}, "structure": {"cell": {"a": 4.887, "c": 13.047}, "sites": [["Zn", "3a", 0, 0, 0], ["Co", "3b", 0, 0, 0.5], ["F", "18f", 0.0201, 0.3097, 0.5787]], "relaxed_in": "r²SCAN+U (U = 2.3 eV on Co)", "starting_structure": "a calculated one from the Materials Project"}, "ground_state": {"method": "r²SCAN+U", "program": "dft", "energy_above_hull_meV_per_atom": 0, "magnetic_order": "antiferromagnetic"}, "notes_on_the_results": {"notes": ["The conductivity would be 19% higher without four-phonon scattering, and 1% higher in the relaxation-time approximation.", "Our own correction for the longest sound waves, which phono3py's mesh samples poorly, gives 10% of the conductivity.", "The grains' walls are taken to scatter every phonon. The conductivity in grains includes 0.49 W/(m K) of tunnelling, which was calculated again with the walls' scattering added to the modes' widths. The values by axis within one grain include tunnelling.", "Tunnelling isn't calculated again for the mean values without four-phonon scattering and with one isotope of each element, but is held at 0.48 W/(m K).", "By the fitted force constants, the lowest optical mode at Γ is 145 cm⁻¹, with 100% of its kinetic energy on F; and the lowest mode of the waves that double the cell, at q = (0, 1/2, 1), is 75 cm⁻¹, moving the atoms mostly perpendicular to c, with 39% of its kinetic energy on F, 36% on Zn and 25% on Co. A mode can be low because its atoms are heavy, so these shares needn't show which atom is held most loosely.", "At 600 K its phonons are strongly damped. Heat then also shifts their frequencies, which is left out, and can change the value by a third or more.", "A separate calculation of its harmonic spectrum, by frozen waves, found no imaginary mode at its own wavevectors."]}, "run_times": {"this_property": ["Drawing of randomly displaced supercells: 3 s on 4 vCPUs (AMD EPYC).", "r²SCAN+U single point, 86 runs (spin-polarised): from 23 s (48 atoms, 6 k-points) to 4.3 min (80 atoms, 2×2×2 k-mesh) on 16 vCPUs (AMD EPYC), summing to 2.2 h.", "r²SCAN+U single point, with its SCF unconverged (80 atoms, 2×2×2 k-mesh, spin-polarised): 9.2 min on 16 vCPUs (AMD EPYC).", "r²SCAN+U single point (80 atoms, 2×2×2 k-mesh, spin-polarised): 17 min on 32 vCPUs (AMD EPYC).", "r²SCAN+U single point (64 atoms, 2×2×2 k-mesh, spin-polarised): 2.3 min on 16 vCPUs (AMD EPYC).", "PBEsol+U single point (16 atoms, 50 k-points, spin-polarised): 9 s on 4 vCPUs (AMD EPYC).", "PBEsol+U search for the lowest filling of the orbitals, 2 runs (16 atoms, 16 k-points, spin-polarised, light settings): 4 to 37 s each on 4 vCPUs (AMD EPYC).", "PBEsol+U single point, 3 runs (16 atoms, spin-polarised): from 6 s (50 k-points) to 8 s (32 k-points, light settings) on 4 vCPUs (AMD EPYC), summing to 20 s.", "PBEsol+U single point (16 atoms, 256 k-points, spin-polarised): 8 s on 16 vCPUs (AMD EPYC).", "PBEsol+U relaxation (16 atoms, 50 k-points, spin-polarised, 6 steps): 13 s on 4 vCPUs (AMD EPYC).", "PBEsol+U single point with band energies, 2 runs (16 atoms, 256 k-points, spin-polarised): 11 s (bands at 78 k-points) and 12 s (bands at 55 k-points) on 16 vCPUs (AMD EPYC).", "PBEsol+U DFPT permittivity and Born charges with their ground state (16 atoms, 196 k-points, 256-point k-mesh for the field's response in a reduced basis, spin-polarised): 4.7 min on 16 vCPUs (AMD EPYC).", "phono3py and FourPhonon, phonon Boltzmann transport with three-phonon scattering and randomly sampled four-phonon processes, after a fit of force constants to given forces (8 atoms, 1,089 three-phonon q-points): 3.1 min on 16 vCPUs (Intel Xeon).", "Together these used 50 vCPU-hours."]}}